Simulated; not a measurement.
{"formula": "PaNI", "space_group": "R-3m", "property": "refractive index and optical absorption", "method": {"name": "r²SCAN+rVV10 by independent particles, moved to HSE06's gap, without excitons, local fields, phonons or spin–orbit coupling", "program": "dft", "known_error": "We have no test on magnets, and in our tests on 54 other crystals with direct gaps over 1.2 eV, it missed the refractive index measured below the gap by 3% on average."}, "notes": ["Spin–orbit coupling, which is left out, splits a partly filled f shell, and may change the gap and this spectrum markedly.", "The onsets share the error of HSE06's gap. We have no test on such magnets, and in our tests on four magnetic dioxides of actinides HSE06 missed the measured gap by 0.3 eV on average.", "Coordinates of k are in the reciprocal axes of the conventional cell.", "The remaining notes are on the crystal's structure and ground state.", "Few compounds of Pa have been made, so a missing competing phase is likelier than usual.", "A partly filled 5f shell has several states in r²SCAN, and a calculation can end in one that is up to 0.1 eV per atom above the lowest, with another gap and another ranking of the magnetic orders.", "r²SCAN puts the filled 5f levels of protactinium too high and the empty ones too low, so the real gap may be much wider than r²SCAN's, as it was by 1.5 to 2 eV in our tests of three dioxides.", "r²SCAN+rVV10 can choose the wrong magnetic order, or give one to a crystal that really has none."], "caution": "Some of these results are doubtful; see the notes after them.", "values": {"refractive_index_at_long_wavelengths": 3.66, "electronic_permittivity": 13.4, "refractive_index_at_589_nm": 2.38, "refractive_index_at_589_nm_by_polarisation": {"across c": 2.33, "along c": 2.5}, "birefringence_at_long_wavelengths": 0.66, "birefringence_at_589_nm": 0.164, "abbe_number": null, "onset_of_direct_absorption_at_1_per_μm_eV": 0.75, "onset_above_band_gap_eV": 0.0, "onset_of_direct_absorption_at_10_per_μm_eV": 0.78, "direct_absorption_at_589_nm_per_μm": 11, "efficiency_of_an_ideal_solar_cell_0.5_μm_thick_by_direct_absorption_percent": 24.2}, "structure": {"cell": {"a": 3.933, "c": 32.707}, "sites": [["Pa", "6c", 0, 0, 0.2088], ["N", "6c", 0, 0, 0.1403], ["I", "6c", 0, 0, 0.3867]], "relaxed_in": "r²SCAN+rVV10", "starting_structure": "a calculated one, made by putting other elements into a structure from the Materials Project or the Crystallography Open Database and relaxing it with the learned potential PET-OMat"}, "ground_state": {"method": "r²SCAN+rVV10", "program": "dft", "energy_above_hull_meV_per_atom": 0, "magnetic_order": "antiferromagnetic"}, "notes_on_the_results": {"notes": ["Every transition is moved up by 0.04 eV, which makes the least direct gap 0.75 eV, as in HSE06. That is also its band gap.", "The transition across r²SCAN+rVV10's least direct gap, at a point near k = (0.43, 0, 0), is weak: its Kane energy 2|p|²/m is 0.03 eV, as a mean over polarisations (0.04 across c and 0.02 along c). No transition at that point up to 3.0 eV higher has a mean Kane energy of 1 eV. But absorption is strong just above that gap, so the transition across the least direct gap doesn't describe the edge.", "Up to 8 eV, the mean ε₂, smoothed by 0.1 eV, has peaks of 18 at 0.9 eV, 2.3 at 2.6 eV and 7.7 at 3.6 eV.", "Light of 589 nm lies above the direct gap, so the index there is the real part of a complex one, which we haven't tested and which can change fast with the wavelength. The mean index rises by 0.6480 from 656 to 486 nm, for an Abbe number of 2.1, which doesn't count, since the crystal absorbs at or near those wavelengths.", "Sunlight (AM1.5G) offers 58.0 mA/cm² above the band gap of 0.75 eV, of which a film 500 nm thick on a mirror, with no reflection at its front, absorbs 56.5. With only the radiative loss of a perfect absorber with that gap, a film's efficiency would be 24.2%.", "In a magnet one shift for all transitions is crude, and those within an ion's own shell, which colour many such crystals, are missing. Local fields would lower the index and the absorption most for light polarised perpendicular to its layers. In our tests on four layered semiconductors, that index less the one within the layers was 0.2 to 0.6 too high, so a large birefringence may be half the real one, and a small one many times too small or of the wrong sign. With Pa, spin–orbit coupling could lower the edge by anything from almost nothing to about 1.2 eV, and no value from this spectrum is corrected for that. If p, d or f levels of Pa and I form a band edge, spin–orbit coupling mixes them, which can brighten a weak or forbidden transition, though not one that parity forbids. r²SCAN+rVV10 misplaces the f levels of Pa, so the transitions from or to them are unreliable.", "Where absorption is strong near so narrow a direct gap, a small error in that gap changes the index greatly, even at long wavelengths. So the index, the permittivity and any birefringence may be far off.", "The remaining notes are on the crystal's structure and ground state.", "The ground state's moments on protactinium are the spins alone, without the orbital moments that spin–orbit coupling brings. The real moments on protactinium, and their order, may be quite different, or they may vanish."]}, "run_times": {"this_property": ["HSE06 single point with band energies, 2 runs (6 atoms, 64 k-points, bands at 5 k-points, spin-polarised): 2.0 to 3.2 min each on 16 vCPUs (Intel Xeon).", "PBEsol+U single point, 2 runs (6 atoms, 16 k-points, spin-polarised): 9 to 10 s each on 4 vCPUs (Intel Xeon).", "PBEsol+U search for the lowest filling of the orbitals (6 atoms, 16 k-points, spin-polarised, light settings): 7 s on 4 vCPUs (Intel Xeon).", "r²SCAN+rVV10 single point with independent-particle optics, 2 runs (6 atoms, 338 k-points, spin-polarised): 2.4 min (1 k-point for the optics, 34 empty bands) and 12 min (52 empty bands, k·p interpolation between the k-points) on 4 vCPUs (Intel Xeon).", "Together these used 2.4 vCPU-hours."]}}